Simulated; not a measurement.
{"series": "H replaced by Br, on Ge(100)-(2×1), with one H on each dimer atom", "what_changes": "the coverage", "about": "These values are gathered from the members' own records, and the series may have further members that aren't given here. A pair of members is compared in the methods that have both. The methods disagree on it if two put it in opposite orders, each by more than any stated margin, and it's otherwise too close to tell if one is within that margin. Signs are counted likewise. A percentage is null where the mean size is within the margin. Agreement between methods doesn't show that they're right.", "quantities": [{"quantity": "the mean energy of H(surface) + HBr(g) → Br(surface) + H₂(g), in eV", "methods_and_checks": ["r²SCAN+rVV10, on the lowest structures that a search on learned potentials and DFT's relaxations found. A mean or a change counts from the starting surface. RPBE, rev-vdW-DF2 and HSE06 are single points on the r²SCAN+rVV10 structures and lattice, and of those only rev-vdW-DF2 has dispersion. The cell keeps the untreated lattice, so a modified layer can be strained. Energies have no zero-point, thermal or spin–orbit terms, and none is a barrier. Against measurements, r²SCAN+rVV10 overbound atoms on metals by a mean 12% of their bonds (28% for halogens), where RPBE erred by 5%, and its shifts of levels were off by 38%. Both missed our marks. No binding energy was checked on a semiconductor."], "members": [{"member": "0.8 per nm², or 1/8 for each (1×1) cell of the unreconstructed face", "note": "The added atoms lie on the surface, and break none of its back bonds.", "r²SCAN+rVV10": -0.89, "RPBE": -0.73, "rev-vdW-DF2": -0.92, "HSE06": -0.7}, {"member": "1.6 per nm², or 1/4 for each (1×1) cell of the unreconstructed face", "note": "The added atoms lie on the surface, and break none of its back bonds.", "r²SCAN+rVV10": -0.89, "RPBE": -0.72, "rev-vdW-DF2": -0.92, "HSE06": -0.69}, {"member": "3.1 per nm², or 1/2 for each (1×1) cell of the unreconstructed face", "note": "The added atoms lie on the surface, and break none of its back bonds.", "r²SCAN+rVV10": -0.87, "RPBE": -0.68, "rev-vdW-DF2": -0.89, "HSE06": -0.66}, {"member": "4.7 per nm², or 3/4 for each (1×1) cell of the unreconstructed face", "note": "The added atoms lie on the surface, and break none of its back bonds.", "r²SCAN+rVV10": -0.83, "RPBE": -0.61, "rev-vdW-DF2": -0.85, "HSE06": -0.61}, {"member": "6.3 per nm², or 1 for each (1×1) cell of the unreconstructed face", "note": "The added atoms lie on the surface, and break none of its back bonds.", "r²SCAN+rVV10": -0.81, "RPBE": -0.56, "rev-vdW-DF2": -0.82, "HSE06": -0.58}], "agreement": {"margin": 0.03, "all methods": {"on_each_member's_sign": {"agree": 5, "disagree": 0}, "on_each_pair's_order": {"agree": 6, "disagree": 0, "too_close_to_tell": 4}}, "RPBE against r²SCAN+rVV10": {"on_each_member's_sign": {"agree": 5, "disagree": 0}, "on_each_pair's_order": {"agree": 6, "disagree": 0, "too_close_to_tell": 4}, "mean_difference": 0.198, "mean_absolute_difference_as_percent_of_the_mean_size": 23.1, "mean_absolute_difference_in_changes_between_members_as_percent_of_their_mean_size": 104.5}, "rev-vdW-DF2 against r²SCAN+rVV10": {"on_each_member's_sign": {"agree": 5, "disagree": 0}, "on_each_pair's_order": {"agree": 6, "disagree": 0, "too_close_to_tell": 4}, "mean_difference": -0.022, "mean_absolute_difference_as_percent_of_the_mean_size": 2.6, "mean_absolute_difference_in_changes_between_members_as_percent_of_their_mean_size": 22.7}, "HSE06 against r²SCAN+rVV10": {"on_each_member's_sign": {"agree": 5, "disagree": 0}, "on_each_pair's_order": {"agree": 6, "disagree": 0, "too_close_to_tell": 4}, "mean_difference": 0.21, "mean_absolute_difference_as_percent_of_the_mean_size": 24.5, "mean_absolute_difference_in_changes_between_members_as_percent_of_their_mean_size": 45.5}}}, {"quantity": "the rise of the vacuum level over the slab's inside, in eV", "methods_and_checks": ["r²SCAN+rVV10, on the lowest structures that a search on learned potentials and DFT's relaxations found. A mean or a change counts from the starting surface. RPBE, rev-vdW-DF2 and HSE06 are single points on the r²SCAN+rVV10 structures and lattice, and of those only rev-vdW-DF2 has dispersion. The cell keeps the untreated lattice, so a modified layer can be strained. Energies have no zero-point, thermal or spin–orbit terms, and none is a barrier. Against measurements, r²SCAN+rVV10 overbound atoms on metals by a mean 12% of their bonds (28% for halogens), where RPBE erred by 5%, and its shifts of levels were off by 38%. Both missed our marks. No binding energy was checked on a semiconductor."], "members": [{"member": "0.8 per nm², or 1/8 for each (1×1) cell of the unreconstructed face", "r²SCAN+rVV10": 0.3, "RPBE": 0.28, "rev-vdW-DF2": 0.28, "HSE06": 0.31}, {"member": "1.6 per nm², or 1/4 for each (1×1) cell of the unreconstructed face", "r²SCAN+rVV10": 0.56, "RPBE": 0.53, "rev-vdW-DF2": 0.52, "HSE06": 0.58}, {"member": "3.1 per nm², or 1/2 for each (1×1) cell of the unreconstructed face", "r²SCAN+rVV10": 0.93, "RPBE": 0.87, "rev-vdW-DF2": 0.86, "HSE06": 0.97}, {"member": "4.7 per nm², or 3/4 for each (1×1) cell of the unreconstructed face", "r²SCAN+rVV10": 1.12, "RPBE": 1.03, "rev-vdW-DF2": 1.02, "HSE06": 1.17}, {"member": "6.3 per nm², or 1 for each (1×1) cell of the unreconstructed face", "r²SCAN+rVV10": 1.25, "RPBE": 1.13, "rev-vdW-DF2": 1.13, "HSE06": 1.31}], "agreement": {"margin": 0.03, "all methods": {"on_each_member's_sign": {"agree": 5, "disagree": 0}, "on_each_pair's_order": {"agree": 10, "disagree": 0}}, "RPBE against r²SCAN+rVV10": {"on_each_member's_sign": {"agree": 5, "disagree": 0}, "on_each_pair's_order": {"agree": 10, "disagree": 0}, "mean_difference": -0.064, "mean_absolute_difference_as_percent_of_the_mean_size": 7.7, "mean_absolute_difference_in_changes_between_members_as_percent_of_their_mean_size": 10.6}, "rev-vdW-DF2 against r²SCAN+rVV10": {"on_each_member's_sign": {"agree": 5, "disagree": 0}, "on_each_pair's_order": {"agree": 10, "disagree": 0}, "mean_difference": -0.07, "mean_absolute_difference_as_percent_of_the_mean_size": 8.4, "mean_absolute_difference_in_changes_between_members_as_percent_of_their_mean_size": 10.6}, "HSE06 against r²SCAN+rVV10": {"on_each_member's_sign": {"agree": 5, "disagree": 0}, "on_each_pair's_order": {"agree": 10, "disagree": 0}, "mean_difference": 0.036, "mean_absolute_difference_as_percent_of_the_mean_size": 4.3, "mean_absolute_difference_in_changes_between_members_as_percent_of_their_mean_size": 5.3}}}, {"quantity": "the energy to take off GeBr(g), in eV", "methods_and_checks": ["r²SCAN+rVV10. Each value is one local removal from the lowest structure that a search found, with ligands from within 5 Å. What stays behind was only relaxed, so a value is an upper bound, and can jump by several eV between members with the atom that was within reach and how well its hole heals. All the methods share those structures, so their agreement doesn't make such a jump a trend in etching. None has been checked against a measurement. RPBE, rev-vdW-DF2 and HSE06 are single points on the r²SCAN+rVV10 structures and lattice, and of those only rev-vdW-DF2 has dispersion. The cell keeps the untreated lattice, so a modified layer can be strained. Energies have no zero-point, thermal or spin–orbit terms, and none is a barrier."], "members": [{"member": "0.8 per nm², or 1/8 for each (1×1) cell of the unreconstructed face", "note": "Bonds cut: 3 Ge–Ge, 1 Ge–H and 1 Ge–Br. It had none of its 1 ligand, and took 1 from other atoms.", "r²SCAN+rVV10": 4.96, "RPBE": 3.57, "rev-vdW-DF2": 4.23, "HSE06": 4.71}, {"member": "1.6 per nm², or 1/4 for each (1×1) cell of the unreconstructed face", "note": "Bonds cut: 3 Ge–Ge. It had 1 of its 1 ligand already.", "r²SCAN+rVV10": 5.16, "RPBE": 3.81, "rev-vdW-DF2": 4.47, "HSE06": 4.91}, {"member": "3.1 per nm², or 1/2 for each (1×1) cell of the unreconstructed face", "note": "Bonds cut: 3 Ge–Ge. It had 1 of its 1 ligand already.", "r²SCAN+rVV10": 5.14, "RPBE": 3.68, "rev-vdW-DF2": 4.39, "HSE06": 4.85}, {"member": "4.7 per nm², or 3/4 for each (1×1) cell of the unreconstructed face", "note": "Bonds cut: 3 Ge–Ge. It had 1 of its 1 ligand already.", "r²SCAN+rVV10": 4.78, "RPBE": 3.25, "rev-vdW-DF2": 3.97, "HSE06": 4.48}, {"member": "6.3 per nm², or 1 for each (1×1) cell of the unreconstructed face", "note": "Bonds cut: 3 Ge–Ge. It had 1 of its 1 ligand already.", "r²SCAN+rVV10": 4.8, "RPBE": 3.2, "rev-vdW-DF2": 3.96, "HSE06": 4.5}], "agreement": {"margin": 0.03, "all methods": {"on_each_member's_sign": {"agree": 5, "disagree": 0}, "on_each_pair's_order": {"agree": 8, "disagree": 0, "too_close_to_tell": 2}}, "RPBE against r²SCAN+rVV10": {"on_each_member's_sign": {"agree": 5, "disagree": 0}, "on_each_pair's_order": {"agree": 8, "disagree": 0, "too_close_to_tell": 2}, "mean_difference": -1.47, "mean_absolute_difference_as_percent_of_the_mean_size": 29.5, "mean_absolute_difference_in_changes_between_members_as_percent_of_their_mean_size": 58.2}, "rev-vdW-DF2 against r²SCAN+rVV10": {"on_each_member's_sign": {"agree": 5, "disagree": 0}, "on_each_pair's_order": {"agree": 8, "disagree": 0, "too_close_to_tell": 2}, "mean_difference": -0.764, "mean_absolute_difference_as_percent_of_the_mean_size": 15.4, "mean_absolute_difference_in_changes_between_members_as_percent_of_their_mean_size": 34.5}, "HSE06 against r²SCAN+rVV10": {"on_each_member's_sign": {"agree": 5, "disagree": 0}, "on_each_pair's_order": {"agree": 8, "disagree": 0, "too_close_to_tell": 2}, "mean_difference": -0.278, "mean_absolute_difference_as_percent_of_the_mean_size": 5.6, "mean_absolute_difference_in_changes_between_members_as_percent_of_their_mean_size": 13.6}}}, {"quantity": "the mean energy of H(surface) + HBr(g) → Br(surface) + H₂(g), with the RPA, in eV", "methods_and_checks": ["r²SCAN+rVV10, as for the other mean energy. The RPA is exact exchange and the random-phase approximation's correlation on PBEsol's orbitals, in the DFT code, as single points without spin on the r²SCAN+rVV10 structures, and rSE adds renormalised single excitations. The slabs have one shifted k-point, or 2×2 where that needed a large correction, and 10 Å or more of vacuum, and the response a cutoff of 200 eV, with the DFT code's own corrections for the mesh and that cutoff. A 2×2 mesh moved three such energies by at most 2%, and six with large corrections by 1 to 22% (about 0.02 eV at most). 400 eV moved three on Si(100) by about 1%. These values haven't been checked against measurements."], "members": [{"member": "0.8 per nm², or 1/8 for each (1×1) cell of the unreconstructed face", "r²SCAN+rVV10": -0.89, "RPA": -0.88, "RPA+rSE": -0.95}, {"member": "1.6 per nm², or 1/4 for each (1×1) cell of the unreconstructed face", "r²SCAN+rVV10": -0.89, "RPA": -0.88, "RPA+rSE": -0.94}, {"member": "3.1 per nm², or 1/2 for each (1×1) cell of the unreconstructed face", "r²SCAN+rVV10": -0.87, "RPA": -0.86, "RPA+rSE": -0.93}, {"member": "4.7 per nm², or 3/4 for each (1×1) cell of the unreconstructed face", "r²SCAN+rVV10": -0.83, "RPA": -0.82, "RPA+rSE": -0.9}, {"member": "6.3 per nm², or 1 for each (1×1) cell of the unreconstructed face", "r²SCAN+rVV10": -0.81, "RPA": -0.8, "RPA+rSE": -0.88}], "agreement": {"margin": 0.03, "all methods": {"on_each_member's_sign": {"agree": 5, "disagree": 0}, "on_each_pair's_order": {"agree": 5, "disagree": 0, "too_close_to_tell": 5}}, "RPA against r²SCAN+rVV10": {"on_each_member's_sign": {"agree": 5, "disagree": 0}, "on_each_pair's_order": {"agree": 6, "disagree": 0, "too_close_to_tell": 4}, "mean_difference": 0.01, "mean_absolute_difference_as_percent_of_the_mean_size": 1.2, "mean_absolute_difference_in_changes_between_members_as_percent_of_their_mean_size": 0.0}, "RPA+rSE against r²SCAN+rVV10": {"on_each_member's_sign": {"agree": 5, "disagree": 0}, "on_each_pair's_order": {"agree": 5, "disagree": 0, "too_close_to_tell": 5}, "mean_difference": -0.062, "mean_absolute_difference_as_percent_of_the_mean_size": 7.2, "mean_absolute_difference_in_changes_between_members_as_percent_of_their_mean_size": 22.7}}}, {"quantity": "the energy to take off GeBr₂(g), in eV", "methods_and_checks": ["r²SCAN+rVV10. Each value is one local removal from the lowest structure that a search found, with ligands from within 5 Å. What stays behind was only relaxed, so a value is an upper bound, and can jump by several eV between members with the atom that was within reach and how well its hole heals. All the methods share those structures, so their agreement doesn't make such a jump a trend in etching. None has been checked against a measurement. RPBE, rev-vdW-DF2 and HSE06 are single points on the r²SCAN+rVV10 structures and lattice, and of those only rev-vdW-DF2 has dispersion. The cell keeps the untreated lattice, so a modified layer can be strained. Energies have no zero-point, thermal or spin–orbit terms, and none is a barrier."], "members": [{"member": "1.6 per nm², or 1/4 for each (1×1) cell of the unreconstructed face", "note": "Bonds cut: 3 Ge–Ge, 1 Ge–H and 2 Ge–Br. It had none of its 2 ligands, and took 2 from other atoms. With the rest in its lowest known form it would be 4.14 eV in r²SCAN+rVV10.", "r²SCAN+rVV10": 4.76, "RPBE": 3.26, "rev-vdW-DF2": 4.02, "HSE06": 4.4}, {"member": "3.1 per nm², or 1/2 for each (1×1) cell of the unreconstructed face", "note": "Bonds cut: 3 Ge–Ge, 1 Ge–H and 2 Ge–Br. It had none of its 2 ligands, and took 2 from other atoms.", "r²SCAN+rVV10": 4.21, "RPBE": 2.49, "rev-vdW-DF2": 3.26, "HSE06": 3.71}, {"member": "4.7 per nm², or 3/4 for each (1×1) cell of the unreconstructed face", "note": "Bonds cut: 3 Ge–Ge and 1 Ge–Br. It had 1 of its 2 ligands, and took 1 from other atoms.", "r²SCAN+rVV10": 3.96, "RPBE": 1.96, "rev-vdW-DF2": 2.91, "HSE06": 3.43}, {"member": "6.3 per nm², or 1 for each (1×1) cell of the unreconstructed face", "note": "Bonds cut: 3 Ge–Ge and 1 Ge–Br. It had 1 of its 2 ligands, and took 1 from other atoms.", "r²SCAN+rVV10": 3.82, "RPBE": 1.63, "rev-vdW-DF2": 2.72, "HSE06": 3.22}], "agreement": {"margin": 0.03, "all methods": {"on_each_member's_sign": {"agree": 4, "disagree": 0}, "on_each_pair's_order": {"agree": 6, "disagree": 0}}, "RPBE against r²SCAN+rVV10": {"on_each_member's_sign": {"agree": 4, "disagree": 0}, "on_each_pair's_order": {"agree": 6, "disagree": 0}, "mean_difference": -1.85, "mean_absolute_difference_as_percent_of_the_mean_size": 44.2, "mean_absolute_difference_in_changes_between_members_as_percent_of_their_mean_size": 76.5}, "rev-vdW-DF2 against r²SCAN+rVV10": {"on_each_member's_sign": {"agree": 4, "disagree": 0}, "on_each_pair's_order": {"agree": 6, "disagree": 0}, "mean_difference": -0.96, "mean_absolute_difference_as_percent_of_the_mean_size": 22.9, "mean_absolute_difference_in_changes_between_members_as_percent_of_their_mean_size": 38.4}, "HSE06 against r²SCAN+rVV10": {"on_each_member's_sign": {"agree": 4, "disagree": 0}, "on_each_pair's_order": {"agree": 6, "disagree": 0}, "mean_difference": -0.497, "mean_absolute_difference_as_percent_of_the_mean_size": 11.9, "mean_absolute_difference_in_changes_between_members_as_percent_of_their_mean_size": 24.4}}}, {"quantity": "the energy to take off GeBr₄(g), in eV", "methods_and_checks": ["r²SCAN+rVV10. Each value is one local removal from the lowest structure that a search found, with ligands from within 5 Å. What stays behind was only relaxed, so a value is an upper bound, and can jump by several eV between members with the atom that was within reach and how well its hole heals. All the methods share those structures, so their agreement doesn't make such a jump a trend in etching. None has been checked against a measurement. RPBE, rev-vdW-DF2 and HSE06 are single points on the r²SCAN+rVV10 structures and lattice, and of those only rev-vdW-DF2 has dispersion. The cell keeps the untreated lattice, so a modified layer can be strained. Energies have no zero-point, thermal or spin–orbit terms, and none is a barrier."], "members": [{"member": "4.7 per nm², or 3/4 for each (1×1) cell of the unreconstructed face", "note": "Bonds cut: 3 Ge–Ge and 3 Ge–Br. It had 1 of its 4 ligands, and took 3 from other atoms.", "r²SCAN+rVV10": 5.11, "RPBE": 2.97, "rev-vdW-DF2": 4.15, "HSE06": 4.37}, {"member": "6.3 per nm², or 1 for each (1×1) cell of the unreconstructed face", "note": "Bonds cut: 3 Ge–Ge and 3 Ge–Br. It had 1 of its 4 ligands, and took 3 from other atoms.", "r²SCAN+rVV10": 4.89, "RPBE": 2.46, "rev-vdW-DF2": 3.87, "HSE06": 4.03}], "agreement": {"margin": 0.03, "all methods": {"on_each_member's_sign": {"agree": 2, "disagree": 0}, "on_each_pair's_order": {"agree": 1, "disagree": 0}}, "RPBE against r²SCAN+rVV10": {"on_each_member's_sign": {"agree": 2, "disagree": 0}, "on_each_pair's_order": {"agree": 1, "disagree": 0}, "mean_difference": -2.29, "mean_absolute_difference_as_percent_of_the_mean_size": 45.7, "mean_absolute_difference_in_changes_between_members_as_percent_of_their_mean_size": 131.8}, "rev-vdW-DF2 against r²SCAN+rVV10": {"on_each_member's_sign": {"agree": 2, "disagree": 0}, "on_each_pair's_order": {"agree": 1, "disagree": 0}, "mean_difference": -0.99, "mean_absolute_difference_as_percent_of_the_mean_size": 19.8, "mean_absolute_difference_in_changes_between_members_as_percent_of_their_mean_size": 27.3}, "HSE06 against r²SCAN+rVV10": {"on_each_member's_sign": {"agree": 2, "disagree": 0}, "on_each_pair's_order": {"agree": 1, "disagree": 0}, "mean_difference": -0.8, "mean_absolute_difference_as_percent_of_the_mean_size": 16.0, "mean_absolute_difference_in_changes_between_members_as_percent_of_their_mean_size": 54.5}}}]}